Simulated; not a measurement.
{"material": "amorphous Ga₄₀Sn₄₀In₂₀ oxide", "family": "amorphous oxide semiconductors", "design": {"base": "In", "second": "Ga", "second_percent": 40, "third": "Sn", "third_percent": 40, "fourth": null, "fourth_percent": 0}, "nominal_atomic_percent": {"Ga": 14.81, "In": 7.41, "O": 62.96, "Sn": 14.81}, "method": "The learned potential PET-MAD-S 1.6 cooled 6 melts of about 99 atoms (starting temperature 3200 to 4300 K) at 71 to 94 K/ps, with its pressure corrected to DFT's, to 45% of their starting temperature, and then to 300 K in a few ps. r²SCAN+rVV10 then relaxed each glass's atoms and volume at 0 K. Springs kept the hot anions from pairing. So fast a quench leaves more disorder than a real glass has, and the composition may really crystallise or unmix. VASP then calculated the cells in r²SCAN+rVV10 at one k-point, without spin. A cell counts as relaxed if no force is over 0.15 eV/Å. A learned potential proposes how the ions follow a strain or a field, and directions in which it slides are pinned. That can leave one cell's modulus a fifth too high. The moduli are Voigt's averages, an upper bound. Neighbours are counted within 1.32 times the cation's usual distance to its three nearest anions, and their means are over the cations. The mean bond length averages each kind of bond's median. The formation energy is from the elements' crystals and molecules, whose runs had their own cutoff and k-meshes, with no correction. The electrons' responses are plain r²SCAN's. ε∞ is from our DFT code, by perturbation theory on a 3×3×3 mesh, with the cells as VASP had relaxed them. The ions' part of κ is VASP's, with Born charges from a finite field at one k-point. The spectrum is VASP's, of independent electrons on a 3×3×3 mesh, with the empty bands raised by HSE06's shift. Tauc's line is fitted where α is 30,000 to 200,000 per cm, and no gap is given where it ends well below the cells' lowest transitions. The index is at 633 nm, from our DFT code's ε∞, with that spectrum's dispersion.", "check_against_measurements": {"summary": "Against measurements on dense films and bulk glasses of oxides and oxynitrides, this method's mean error, and its root-mean-square error in a change, were: density 1% low and 5% (45 cases); Young's modulus 18% low and 21% (29 cases); index 1% high and 3% (34 cases); dielectric constant κ 3% low and 37% (76 cases); Tauc gap 13% low and 23% (31 cases, and 1 with no value). Over amorphous materials of all sorts, they were 1% high and 2% for 50 bond lengths, and 1% high and 13% for 53 coordination numbers. No formation energy or thermal conductivity was compared. Those cases had ε∞ from VASP's finite field at one k-point, so the index and κ with our DFT code's ε∞ haven't been compared with measurements.", "properties": {"density": {"bar": "met", "least_change_taken_as_resolved": "12%"}, "Young's modulus": {"bar": "missed, with an error in a change of 21% (23% among films), against a bar of 11% and 64% for predicting no change", "least_change_taken_as_resolved": "26%"}, "refractive index": {"bar": "missed, with an error in a change of 4.1% among films, against a bar of 3.5% and 19% for predicting no change", "least_change_taken_as_resolved": "7%"}, "dielectric constant κ": {"bar": "missed, with an error in a change of 37% (45% among films), against a bar of 15% and 90% for predicting no change", "least_change_taken_as_resolved": "57%"}, "mean bond length": {"bar": "missed, with an error in a change of 2.7% among films, against a bar of 2% and 22% for predicting no change", "least_change_taken_as_resolved": "4%"}, "mean coordination number": {"bar": "missed, with an error in a change of 13% (15% among films), against a bar of 10% and 69% for predicting no change", "least_change_taken_as_resolved": "17%"}}}, "density_g_per_cm3": {"mean": 6.232, "standard_error": 0.059, "cells": 6}, "youngs_modulus_gpa": {"mean": 126.262, "standard_error": 4.797, "cells": 6}, "refractive_index": {"mean": 2.07, "standard_error": 0.007, "cells": 4}, "static_dielectric_constant": {"mean": 14.042, "standard_error": 0.747, "cells": 4}, "mean_coordination": {"mean": 5.368, "standard_error": 0.042, "cells": 6}, "mean_bond_length_angstrom": {"mean": 2.029, "standard_error": 0.004, "cells": 6}, "formation_energy_ev_per_atom": {"mean": -1.844, "standard_error": 0.006, "cells": 6}, "reuss_lower_bound_on_youngs_modulus_gpa": 118.502, "neighbours": {"Ga": {"O": {"number": 4.75, "median_distance_angstrom": 1.908}}, "In": {"O": {"number": 5.727, "median_distance_angstrom": 2.158}}, "O": {"Ga": {"number": 1.118, "median_distance_angstrom": 1.908}, "In": {"number": 0.674, "median_distance_angstrom": 2.158}, "Sn": {"number": 1.366, "median_distance_angstrom": 2.064}}, "Sn": {"O": {"number": 5.807, "median_distance_angstrom": 2.064}}}, "notes_on_the_results": {"remarks": ["HSE06's highest filled and lowest empty levels at Γ, which may be a defect's, lie 2.56, 2.30, 2.45, 2.67 eV apart in the cells. It puts the six levels on each side of the gap 1.14 eV further apart, on average, than r²SCAN does.", "No Tauc gap is given, since the fitted line ends below the cells' lowest transitions.", "The cells' own indices are 2.073, 2.053, 2.068, 2.085, and those cells' mean density is 6.157 g/cm³."]}, "run_times": ["melt and quench on the learned potential PET-MAD-S 1.6 (100 atoms): 6,092 s on 4 vCPUs (Intel Xeon).", "r²SCAN response to a field in our DFT code, 4 runs (97 to 100 atoms): 27 to 32 s each on one H100."]}